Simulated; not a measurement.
{"material": "amorphous Si₃₄Se₆₆", "family": "infrared chalcogenide glasses", "design": {"base": "Se", "second": "Si", "second_percent": 34, "third": null, "third_percent": 0, "fourth": null, "fourth_percent": 0}, "nominal_atomic_percent": {"Se": 66.0, "Si": 34.0}, "method": "One cell of this glass, which learned potentials quenched from the melt and DFT then relaxed. One cell's values scatter about the glass's. The melts were cooled under a load, which was chosen to bring six trial glasses near their measured densities. So fast a quench leaves more disorder than a real glass has, and the composition may really crystallise or unmix. VASP then calculated the cells in r²SCAN+rVV10 at one k-point, without spin. A cell counts as relaxed if no force is over 0.15 eV/Å. A learned potential proposes how the ions follow a strain or a field, and directions in which it slides are pinned. That can leave one cell's modulus a fifth too high. The moduli are Voigt's averages, an upper bound. Neighbours are counted within 0.4 Å of the sum of their covalent radii but not across four-membered rings, and their means are over the atoms. The mean bond length averages each kind of bond's median. The formation energy is from the elements' crystals and molecules, whose runs had their own cutoff and k-meshes, with no correction. The electrons' responses are plain r²SCAN's. The spectrum is of independent electrons on a finer mesh, with the empty bands raised by HSE06's shift. Tauc's line is fitted where α is 100,000 to 400,000 per cm. The index is at 1550 nm, from that spectrum alone. The index leaves out the defects' absorption, below the Tauc gap or under 0.25 eV in r²SCAN. A nearly gapless cell's index can be a fifth from the others'.", "check_against_measurements": {"summary": "Against measurements on chalcogenide films and glasses, this method's mean error, and its root-mean-square error in a change, were: density 3% low and 4% (32 cases, and 1 with no value); Young's modulus 14% low and 20% (32 cases); index 7% high and 11% (18 cases); dielectric constant κ 4% high and 24% (8 cases, and 2 with no value); Tauc gap 22% low and 29% (27 cases). Over amorphous materials of all sorts, they were 1% high and 2% for 50 bond lengths, and 1% high and 13% for 53 coordination numbers. Between like materials the Tauc gap did no better than predicting no change. There were too few cases to judge dielectric constant κ. No formation energy or thermal conductivity was compared.", "properties": {"density": {"bar": "met", "least_change_taken_as_resolved": "10%"}, "Young's modulus": {"bar": "missed, with an error in a change of 20%, against a bar of 13% and 44% for predicting no change", "least_change_taken_as_resolved": "22%"}, "refractive index": {"bar": "missed, with an error in a change of 11%, against a bar of 3.5% and 22% for predicting no change", "least_change_taken_as_resolved": "13%"}, "mean bond length": {"bar": "missed, with an error in a change of 2.7% among films, against a bar of 2% and 22% for predicting no change", "least_change_taken_as_resolved": "4%"}, "mean coordination number": {"bar": "missed, with an error in a change of 13% (15% among films), against a bar of 10% and 69% for predicting no change", "least_change_taken_as_resolved": "17%"}}, "failed": {"Tauc gap, between like materials": "an error in a change of 29%, against a bar of 9% and 24% for predicting no change"}}, "atoms_in_the_cell": {"Se": 66, "Si": 34}, "density_g_per_cm3": 3.109, "mean_coordination": 2.68, "mean_bond_length_angstrom": 2.292, "formation_energy_ev_per_atom": -0.38, "static_dielectric_constant": 5.548, "refractive_index": 2.065, "tauc_gap_ev": 2.545, "electronic_dielectric_constant": 4.268, "hse06_gap_between_levels_at_gamma_ev": 1.655, "failures": ["It gave no elastic constants. They came out unstable, which this method's noise can cause."], "structure_from_the_learned_potential": {"cubic_cell_side_angstrom": 14.665, "positions_angstrom": {"Se": [[7.436, 2.364, 12.394], [1.013, 9.262, 8.767], [6.304, 10.34, 10.625], [11.596, 9.993, 14.371], [14.33, 0.453, 0.145], [1.954, 1.032, 14.572], [1.065, 6.943, 3.026], [7.946, 10.686, 7.017], [11.923, 4.68, 0.703], [12.455, 8.359, 10.506], [11.994, 7.866, 2.667], [10.183, 7.053, 5.958], [8.106, 11.282, 0.695], [8.92, 9.754, 3.705], [12.416, 4.583, 4.153], [0.213, 0.496, 11.225], [3.738, 1.76, 11.316], [4.977, 14.064, 2.369], [0.645, 3.565, 6.076], [8.563, 2.216, 1.086], [2.555, 2.274, 3.409], [7.457, 7.526, 8.857], [6.074, 13.987, 6.308], [14.571, 10.365, 1.637], [4.561, 9.855, 7.39], [6.583, 8.093, 0.99], [3.357, 7.019, 10.292], [8.897, 8.526, 12.485], [4.044, 9.656, 13.047], [0.393, 5.324, 9.423], [11.645, 1.591, 2.216], [0.334, 10.426, 12.473], [3.07, 13.556, 8.753], [14.031, 7.356, 13.888], [8.646, 14.108, 3.508], [8.491, 5.225, 14.246], [14.155, 13.137, 6.523], [3.563, 9.469, 2.011], [11.35, 5.739, 12.089], [10.694, 13.379, 7.197], [6.078, 6.549, 12.096], [8.796, 6.025, 2.952], [3.954, 2.186, 7.205], [2.698, 6.705, 6.584], [12.084, 12.805, 3.633], [6.358, 7.727, 5.223], [12.216, 9.961, 7.215], [3.95, 5.206, 5.228], [4.805, 2.534, 0.51], [0.016, 3.836, 13.029], [3.102, 6.437, 14.192], [11.699, 2.026, 12.61], [6.439, 14.039, 10.085], [13.858, 7.009, 6.354], [5.63, 11.155, 3.901], [6.583, 14.027, 13.955], [13.28, 11.983, 9.9], [1.322, 9.897, 5.009], [9.656, 11.882, 12.012], [3.226, 13.061, 12.164], [12.662, 1.516, 5.77], [6.137, 2.494, 4.088], [2.756, 13.555, 5.25], [9.221, 2.861, 4.888], [10.877, 13.748, 0.217], [9.659, 14.198, 11.571]], "Si": [[12.526, 12.161, 7.762], [6.166, 9.967, 5.76], [7.564, 7.198, 13.836], [3.957, 7.515, 12.403], [0.982, 7.673, 5.145], [10.699, 14.183, 2.466], [14.312, 8.325, 11.845], [8.124, 1.672, 3.269], [7.484, 0.104, 11.996], [10.619, 8.226, 0.83], [13.918, 1.659, 12.921], [7.228, 8.305, 10.951], [8.524, 7.672, 4.527], [10.615, 6.142, 14.237], [4.238, 14.333, 10.56], [4.895, 13.231, 4.525], [2.841, 3.185, 5.501], [10.867, 6.258, 3.898], [12.246, 13.955, 5.606], [4.645, 1.636, 2.636], [6.549, 9.632, 8.472], [3.936, 14.563, 6.917], [0.686, 5.518, 7.201], [1.465, 9.224, 2.833], [6.785, 1.588, 14.46], [10.045, 11.702, 14.289], [0.547, 9.255, 14.417], [1.07, 7.446, 10.17], [2.794, 8.677, 0.038], [12.434, 4.087, 13.23], [11.359, 2.555, 4.238], [13.445, 9.848, 9.111], [8.568, 9.217, 1.524], [2.198, 0.428, 12.372]]}}, "structure_relaxed_by_dft": {"cubic_cell_side_angstrom": 14.879, "positions_angstrom": {"Se": [[7.178, 2.326, 12.73], [0.895, 9.603, 8.83], [6.435, 10.468, 10.674], [11.703, 10.091, 14.405], [14.621, 1.154, 0.526], [2.012, 1.414, 14.73], [0.962, 7.221, 2.978], [8.177, 10.709, 7.112], [12.095, 4.861, 0.597], [12.623, 8.597, 10.639], [12.23, 7.96, 2.51], [10.47, 7.077, 5.846], [8.33, 11.456, 0.766], [9.158, 9.785, 3.685], [12.746, 4.656, 4.027], [14.79, 0.235, 11.848], [3.402, 1.548, 11.261], [5.033, 14.213, 2.627], [0.852, 3.807, 6.185], [8.715, 2.236, 1.055], [2.822, 2.223, 3.826], [7.56, 7.579, 9.01], [5.897, 14.331, 6.524], [14.692, 10.613, 1.456], [4.787, 9.904, 7.357], [6.75, 8.255, 0.987], [3.431, 7.575, 10.417], [8.962, 8.669, 12.624], [4.218, 10.012, 13.337], [0.608, 5.653, 9.403], [11.807, 1.647, 2.016], [0.416, 10.638, 12.506], [3.213, 13.067, 9.084], [14.293, 7.598, 13.94], [8.967, 14.274, 3.417], [8.575, 5.355, 14.336], [14.398, 13.346, 6.581], [3.457, 9.805, 2.074], [11.474, 5.906, 12.211], [10.922, 13.655, 7.021], [6.07, 6.791, 12.294], [9.066, 6.071, 2.847], [2.534, 1.281, 7.564], [2.699, 7.1, 6.399], [12.496, 13.129, 3.549], [6.605, 7.743, 5.23], [12.363, 10.165, 7.251], [4.758, 4.199, 6.6], [4.935, 2.519, 0.875], [14.758, 3.968, 12.927], [3.1, 6.816, 14.329], [11.78, 2.099, 12.986], [6.309, 14.095, 10.537], [14.066, 7.088, 6.336], [6.079, 11.37, 3.992], [6.616, 14.206, 14.42], [13.273, 12.246, 9.918], [0.959, 10.17, 4.915], [9.721, 12.174, 12.232], [3.08, 13.233, 12.624], [13.116, 1.576, 5.58], [6.516, 2.367, 4.311], [2.855, 13.031, 5.446], [9.607, 2.84, 4.79], [11.273, 13.809, 0.176], [9.554, 14.504, 11.941]], "Si": [[12.677, 12.386, 7.727], [6.44, 10.005, 5.773], [7.636, 7.35, 13.986], [3.989, 7.909, 12.57], [0.951, 7.905, 5.181], [11.009, 14.394, 2.385], [14.558, 8.552, 11.883], [8.395, 1.633, 3.25], [7.336, 0.062, 12.392], [10.784, 8.35, 0.739], [14.026, 1.808, 13.299], [7.308, 8.423, 11.069], [8.75, 7.68, 4.473], [10.717, 6.27, 14.363], [4.049, 14.281, 10.838], [4.986, 13.267, 4.733], [3.09, 2.991, 6.064], [11.159, 6.316, 3.774], [12.592, 14.244, 5.544], [4.832, 1.589, 3.008], [6.714, 9.695, 8.535], [3.686, 14.283, 7.183], [0.951, 5.838, 7.134], [1.288, 9.471, 2.791], [6.811, 1.576, 14.875], [10.222, 11.871, 14.48], [0.567, 9.527, 14.491], [1.112, 7.755, 10.178], [2.843, 9.057, 0.036], [12.54, 4.223, 13.324], [11.73, 2.598, 4.089], [13.545, 10.084, 9.191], [8.755, 9.342, 1.492], [2.036, 0.388, 12.681]]}}, "run_times": ["melt and quench on a learned NEP in LAMMPS, and an anneal on PET-MAD-S 1.6, 6 runs (100 atoms): 1,367 to 1,681 s each on 4 vCPUs (AMD EPYC).", "r²SCAN+rVV10 relaxation in VASP, 6 runs (100 atoms): 370 to 2,430 s each on 16 vCPUs (AMD EPYC).", "r²SCAN response to a field in VASP, 4 runs (100 atoms): 1,634 to 2,704 s each on 16 vCPUs (AMD EPYC).", "r²SCAN+rVV10 force constants in VASP, 4 runs (100 atoms): 497 to 1,230 s each on 16 vCPUs (AMD EPYC, Intel Xeon).", "r²SCAN+rVV10 elastic constants in VASP, with no result: 2,352 s on 16 vCPUs (Intel Xeon).", "HSE06 levels in VASP, 4 runs (100 atoms): 135 to 202 s each on 16 vCPUs (AMD EPYC, Intel Xeon).", "r²SCAN optical spectrum in VASP, 4 runs (100 atoms): 536 to 813 s each on 16 vCPUs (AMD EPYC).", "r²SCAN+rVV10 elastic constants in VASP, 5 runs (100 atoms): 710 to 1,580 s each on 16 vCPUs (AMD EPYC, Intel Xeon)."]}